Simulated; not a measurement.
{"formula": "AgZrO(PO4)", "space_group": "C2/c", "property": "refractive index and optical absorption", "method": {"name": "r²SCAN by independent particles, moved to HSE06's gap, without excitons, local fields, phonons or spin–orbit coupling", "program": "dft", "known_error": "In our tests on 54 crystals with direct gaps over 1.2 eV, it missed the refractive index measured below the gap by 3% on average, while Abbe numbers were about a quarter too high, and absorption near the edge was often only half the measured."}, "notes": ["The remaining notes are on the crystal's structure and ground state.", "r²SCAN puts Cu's and Ag's filled d levels too high, so such a compound's gap is typically 0.8 to 1.5 eV too narrow, and can close."], "caution": "Some of these results are doubtful; see the notes after them.", "values": {"refractive_index_at_long_wavelengths": 1.85, "electronic_permittivity": 3.41, "refractive_index_at_589_nm": 1.88, "refractive_index_at_589_nm_by_polarisation": {"perpendicular to the bc plane": 1.81, "along b": 1.87, "along c": 1.95}, "birefringence_at_long_wavelengths": 0.128, "birefringence_at_589_nm": 0.141, "abbe_number": 40, "onset_of_direct_absorption_at_1_per_μm_eV": 5.11, "onset_above_band_gap_eV": 0.4, "onset_of_direct_absorption_at_10_per_μm_eV": 5.41, "direct_absorption_at_589_nm_per_μm": 0, "efficiency_of_an_ideal_solar_cell_0.5_μm_thick_by_direct_absorption_percent": 0.0}, "structure": {"cell": {"a": 7.148, "b": 8.741, "c": 7.641, "beta": 116.9}, "sites": [["Ag", "4e", 0, 0.3264, 0.25], ["Zr", "4a", 0, 0, 0], ["P", "4e", 0, 0.6748, 0.25], ["O", "4e", 0, 0.0749, 0.25], ["O", "8f", 0.0736, 0.224, 0.6281], ["O", "8f", 0.1792, 0.4317, 0.8863]], "relaxed_in": "r²SCAN", "starting_structure": "a calculated one from the Alexandria database"}, "ground_state": {"method": "r²SCAN", "program": "dft", "energy_above_hull_meV_per_atom": 39, "magnetic_order": "none"}, "notes_on_the_results": {"notes": ["Every transition is moved up by 1.25 eV, which makes the least direct gap 4.70 eV, as in HSE06. That is also its band gap.", "The transition across r²SCAN's least direct gap, at Γ, is weak: its Kane energy 2|p|²/m is 0.07 eV, as a mean over polarisations. The first transition at that point whose mean Kane energy is 1 eV or more lies 2.28 eV higher.", "Direct absorption that is under 1 per μm, but can still matter in a thick piece, begins at the least direct gap of 4.70 eV.", "Some polarisation reaches 1 per μm at 5.09 eV, and at 5.22 eV all of them do, a spread of 0.13 eV. The first polarisation lies at 18° from a and the last along b, 90° apart.", "Up to 12 eV, the mean ε₂, smoothed by 0.1 eV, has peaks of 1.9 at 5.7 eV and 3.9 at 8.2 eV.", "Spin–orbit coupling, which is left out, narrows the band gap by 0.06 eV, and may move the onsets by as much.", "The onsets share the error of HSE06's gap. In our tests on crystals other than halides to which it gave 4 to 6 eV, HSE06 missed 14 measured band gaps by 0.4 eV on average, nearly always too narrow, and 28 edges of absorption by as much, either way."]}, "run_times": {"this_property": ["HSE06 single point with band energies (16 atoms, 30 k-points, bands at 6 k-points): 26 s on 16 vCPUs (AMD EPYC).", "r²SCAN single point with independent-particle optics, 2 runs (16 atoms, 100 k-points): 24 s (1 k-point for the optics, 36 empty bands) and 5.7 min (57 empty bands, k·p interpolation between the k-points) on 4 vCPUs (AMD EPYC).", "Together these used 31 vCPU-minutes."]}}